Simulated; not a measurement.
{"material": "amorphous Al₀.₆Sc₀.₄O₀.₉₁N₀.₃₉ on monolayer WSe₂", "family": "amorphous insulators on monolayer channels", "design": {"channel": "WSe2", "host": "Al", "guest": "Sc", "share": 0.4, "nitrogen": 0.3}, "what": "one periodic stack of amorphous Al₀.₆Sc₀.₄O₀.₉₁N₀.₃₉ and monolayer WSe₂, with two interfaces", "formula": "Al36Sc24W12H8N24O58Se24", "method": "A stack is periodic, with one perfect trigonal prismatic sheet of 12 formula units between the two faces of a film of the insulator. The film was melted and quenched alone by the learned potential PET-MAD, with every mass set to 25 u, and four hydrogens on each face, which extra anions balance (two H₂O in an oxide). Restraints kept it within 21 Å, the anions apart, and each hydrogen on an anion near its face. That potential, with D3's dispersion, laid the sheet on the film and set the stack's height. Then r²SCAN+rVV10 relaxed its atoms for up to about eight steps at Γ, and r²SCAN at one other k-point lined up the sheet and the film's middle by the potentials at their atoms. The insulator's edges are medians over 6 cells of the glass alone, which PET-MAD quenched and r²SCAN relaxed. They are from PBE0 with 1/ε∞ of exact exchange, in one snapshot of PET-MAD's zero-point and 300 K vibrations. The sheet is cut from the 2H crystal, as r²SCAN+rVV10 relaxes that. Its edges are the free sheet's in HSE06, each moved as spin–orbit coupling moves r²SCAN's. The code is our DFT code, but for the crystal, the spin–orbit shifts and the glass's ε∞, which are VASP's.", "check_against_measurements": {"summary": "This method failed its check, against 20 barriers for holes by photoemission on MoS₂ and WS₂ of one or more layers. A change of insulator was 1.31 eV off (root mean square), where 0.5 was allowed and predicting no change gives 1.28. The values were 1.0 eV off, and the worst, one each of TiO₂ and ZnO, 2.5 eV. Three changes of channel on silica were 0.95 eV off, against 0.57. Six conduction edges by internal photoemission were from 0.4 eV too low to 1.4 eV too high. These figures are from before hydrogen was tethered to the anions in the melt. The channel's gap, which the barrier for electrons subtracts, is unchecked, as are the density, the permittivity and the bonds.", "properties": {}}, "caveats": ["The barriers rest on the dipoles of the film's faces, which the potential and the assumed amount of hydrogen set, and the standard errors leave that out. The potential feels no long-range field, and nothing keeps a film unpolarised. So a stack's barriers are for the film's middle, between faces whose own can differ by 2 eV. An insulator that is grown on a sheet may meet it quite differently, and its screening of the sheet's gap isn't included.", "A stack has a gap if r²SCAN gives it over 0.3 eV at its one k-point. The others are averaged in, and the mean is unsound if they are the majority.", "By our own rule, a cell is partly crystallised if its cations' strongest Bragg peak is over half a perfect crystal's. Glassy ones have 0.15 to 0.4 of it, and some lie between.", "The hybrid's gaps of these glasses can miss those of real films by about 2 eV either way. Silica's is 9.9 eV against a measured 8.9 (Afanas'ev and Stesmans, 2000).", "The quick quench leaves defects in some films, such as molecules of water, or silicon with under four anions."], "this_stack": {"electron_barrier_ev": 1.852, "hole_barrier_ev": 1.228, "r2scan_gap_at_one_k_point_ev": 1.645}, "mean_of_all_stacks": {"electron_barrier_ev": 1.585, "hole_barrier_ev": 1.494, "percent_with_a_gap": 100.0}, "partly_crystallised": false, "strongest_bragg_peak_of_the_cations": 0.158, "closest_pair_across_without_hydrogen": {"atoms": "Se–O", "angstrom": 2.92}, "hydrogens_on_no_anion": 0, "oxygens_with_two_or_more_hydrogens": 0, "quench_ps": 14.4, "structure_from_learned_potential": {"lattice_angstrom": [[11.424, 0.0, 0.0], [-5.712, 9.894, 0.0], [0.0, 0.0, 24.687]], "sites_fractional": [["W", 0.1623, 0.6865, 0.0607], ["Se", 0.8292, 0.3512, 0.9924], ["Se", 0.828, 0.3513, 0.1271], ["W", 0.3294, 0.0178, 0.06], ["Se", 0.9958, 0.6843, 0.9927], ["Se", 0.9948, 0.6858, 0.1275], ["W", 0.163, 0.1842, 0.0606], ["Se", 0.8281, 0.8496, 0.9922], ["Se", 0.8289, 0.8506, 0.1277], ["W", 0.3302, 0.5175, 0.0608], ["Se", 0.9942, 0.1827, 0.9943], ["Se", 0.9942, 0.1837, 0.1273], ["W", 0.4946, 0.8498, 0.0597], ["Se", 0.1625, 0.519, 0.9947], ["Se", 0.1611, 0.5174, 0.1271], ["W", 0.4959, 0.3505, 0.0608], ["Se", 0.1627, 0.0182, 0.9925], ["Se", 0.1625, 0.0175, 0.1269], ["W", 0.6622, 0.684, 0.0603], ["Se", 0.3299, 0.3509, 0.9936], ["Se", 0.3288, 0.3506, 0.1283], ["W", 0.8273, 0.0153, 0.0601], ["Se", 0.4951, 0.6829, 0.9928], ["Se", 0.4957, 0.6846, 0.1278], ["W", 0.6619, 0.1841, 0.0596], ["Se", 0.3285, 0.8507, 0.9926], ["Se", 0.3295, 0.8519, 0.1277], ["W", 0.8287, 0.5179, 0.0601], ["Se", 0.4958, 0.1847, 0.9926], ["Se", 0.4961, 0.1835, 0.1277], ["W", 0.995, 0.8513, 0.0598], ["Se", 0.6618, 0.5168, 0.993], ["Se", 0.6626, 0.5178, 0.128], ["W", 0.9937, 0.3505, 0.0605], ["Se", 0.6618, 0.0167, 0.9922], ["Se", 0.6609, 0.0157, 0.1262], ["Al", 0.0736, 0.1747, 0.6317], ["N", 0.9441, 0.9993, 0.3601], ["N", 0.4974, 0.2715, 0.6455], ["O", 0.8944, 0.5121, 0.4118], ["O", 0.1312, 0.5878, 0.3384], ["Al", 0.8708, 0.1117, 0.8282], ["O", 0.029, 0.9367, 0.7456], ["N", 0.4189, 0.7333, 0.4106], ["Al", 0.036, 0.2738, 0.7339], ["O", 0.2471, 0.8562, 0.6213], ["Al", 0.6965, 0.8773, 0.546], ["Sc", 0.183, 0.6667, 0.5988], ["O", 0.915, 0.1054, 0.7562], ["O", 0.1896, 0.7966, 0.7589], ["Al", 0.8676, 0.0975, 0.3912], ["O", 0.2581, 0.639, 0.2494], ["N", 0.2062, 0.9822, 0.5094], ["Sc", 0.2886, 0.7069, 0.7936], ["O", 0.3012, 0.5876, 0.6241], ["O", 0.7563, 0.7148, 0.2744], ["O", 0.4121, 0.9131, 0.8174], ["O", 0.815, 0.8152, 0.5637], ["N", 0.6656, 0.5337, 0.495], ["Sc", 0.5237, 0.3577, 0.796], ["Al", 0.8316, 0.3488, 0.4348], ["O", 0.6791, 0.7135, 0.3854], ["Sc", 0.8317, 0.3325, 0.6482], ["Sc", 0.9389, 0.721, 0.2692], ["O", 0.477, 0.6017, 0.69], ["O", 0.3511, 0.8845, 0.3387], ["O", 0.4972, 0.1581, 0.3202], ["O", 0.6173, 0.5929, 0.7888], ["O", 0.2231, 0.3761, 0.3837], ["N", 0.6766, 0.1433, 0.6373], ["Al", 0.306, 0.963, 0.7863], ["O", 0.0366, 0.6173, 0.6706], ["N", 0.1727, 0.3041, 0.6826], ["O", 0.2093, 0.5886, 0.8616], ["Al", 0.2842, 0.9945, 0.5781], ["O", 0.1736, 0.9856, 0.3821], ["N", 0.7309, 0.1803, 0.2442], ["Sc", 0.5987, 0.5842, 0.3224], ["Al", 0.4122, 0.6722, 0.482], ["N", 0.5807, 0.854, 0.6054], ["O", 0.2967, 0.6873, 0.5241], ["Sc", 0.2218, 0.1868, 0.3934], ["Al", 0.9964, 0.8797, 0.3876], ["O", 0.1564, 0.3563, 0.8936], ["Al", 0.4831, 0.6683, 0.6194], ["O", 0.6962, 0.9782, 0.4105], ["O", 0.9647, 0.5726, 0.2497], ["Sc", 0.3937, 0.7264, 0.3195], ["Al", 0.9004, 0.9616, 0.7207], ["N", 0.0971, 0.9283, 0.2656], ["O", 0.0201, 0.0916, 0.8496], ["Sc", 0.1523, 0.8789, 0.6916], ["Al", 0.0443, 0.6403, 0.3801], ["Sc", 0.193, 0.1586, 0.5321], ["Al", 0.4836, 0.4564, 0.5193], ["Al", 0.9557, 0.9184, 0.6113], ["O", 0.3274, 0.2567, 0.8388], ["O", 0.7096, 0.9773, 0.8343], ["Sc", 0.2364, 0.3844, 0.3059], ["O", 0.7262, 0.8358, 0.7233], ["N", 0.5438, 0.5595, 0.5883], ["O", 0.223, 0.5711, 0.7297], ["Al", 0.203, 0.3913, 0.4527], ["Sc", 0.3147, 0.2064, 0.6846], ["N", 0.0392, 0.6546, 0.5344], ["Al", 0.5669, 0.9255, 0.7963], ["Al", 0.6039, 0.8008, 0.4151], ["Al", 0.5778, 0.6936, 0.7489], ["O", 0.2251, 0.0025, 0.8377], ["O", 0.0525, 0.3637, 0.2683], ["Sc", 0.5621, 0.2766, 0.57], ["Al", 0.8862, 0.6239, 0.6585], ["Al", 0.1705, 0.2541, 0.8427], ["O", 0.5929, 0.7734, 0.4901], ["O", 0.4806, 0.745, 0.7849], ["O", 0.8805, 0.2204, 0.4404], ["N", 0.909, 0.0263, 0.6512], ["Sc", 0.8057, 0.343, 0.7936], ["Al", 0.3842, 0.1014, 0.4815], ["O", 0.4418, 0.9974, 0.4444], ["O", 0.1383, 0.3466, 0.7936], ["N", 0.3268, 0.0525, 0.7216], ["N", 0.7777, 0.5142, 0.6028], ["Sc", 0.2895, 0.0201, 0.3172], ["O", 0.9644, 0.729, 0.3502], ["O", 0.7975, 0.3474, 0.5058], ["Al", 0.2854, 0.4939, 0.6849], ["O", 0.4191, 0.5533, 0.304], ["N", 0.892, 0.2754, 0.8456], ["Al", 0.1422, 0.6165, 0.4866], ["Sc", 0.5325, 0.1308, 0.7004], ["O", 0.9597, 0.796, 0.6508], ["O", 0.7764, 0.5638, 0.715], ["Sc", 0.7626, 0.6001, 0.4261], ["Al", 0.7184, 0.6231, 0.5604], ["Al", 0.3382, 0.843, 0.4102], ["Sc", 0.9264, 0.2514, 0.5269], ["N", 0.5903, 0.8744, 0.3038], ["Al", 0.7717, 0.5982, 0.7863], ["N", 0.1586, 0.0591, 0.6147], ["N", 0.1622, 0.7408, 0.4345], ["Al", 0.8867, 0.4931, 0.55], ["O", 0.5871, 0.9941, 0.7305], ["O", 0.7223, 0.4517, 0.8235], ["Sc", 0.5778, 0.4688, 0.666], ["Sc", 0.038, 0.9303, 0.8247], ["O", 0.4012, 0.2062, 0.4188], ["O", 0.0154, 0.531, 0.7985], ["O", 0.0629, 0.22, 0.565], ["Al", 0.0639, 0.4218, 0.8407], ["O", 0.9403, 0.7934, 0.4504], ["Sc", 0.6424, 0.0804, 0.4632], ["N", 0.4026, 0.2684, 0.5263], ["Al", 0.8988, 0.2071, 0.2691], ["O", 0.0933, 0.4455, 0.4764], ["Al", 0.5925, 0.0249, 0.5799], ["O", 0.4425, 0.3725, 0.7292], ["O", 0.367, 0.4972, 0.4846], ["N", 0.4699, 0.0709, 0.5504], ["Al", 0.0514, 0.5311, 0.7284], ["O", 0.6219, 0.4487, 0.3653], ["O", 0.603, 0.2442, 0.7656], ["O", 0.6673, 0.2378, 0.4089], ["O", 0.1412, 0.2161, 0.4632], ["O", 0.9269, 0.0694, 0.2555], ["O", 0.9571, 0.4008, 0.5856], ["Sc", 0.7729, 0.8945, 0.2973], ["O", 0.9226, 0.7185, 0.8203], ["N", 0.9296, 0.35, 0.718], ["Sc", 0.6995, 0.9826, 0.6714], ["N", 0.7343, 0.0538, 0.5304], ["N", 0.2276, 0.2021, 0.3085], ["Al", 0.0845, 0.8078, 0.4862], ["O", 0.8261, 0.1622, 0.3344], ["Sc", 0.6137, 0.061, 0.3205], ["Al", 0.5466, 0.2713, 0.3767], ["Al", 0.059, 0.0616, 0.2932], ["Al", 0.085, 0.5353, 0.2718], ["H", 0.1216, 0.9542, 0.2255], ["H", 0.7235, 0.2655, 0.2425], ["H", 0.6939, 0.1325, 0.2083], ["H", 0.2899, 0.6367, 0.2136], ["H", 0.2987, 0.1565, 0.8425], ["H", 0.0977, 0.3043, 0.9231], ["H", 0.2664, 0.5786, 0.8876], ["H", 0.9747, 0.6711, 0.8224]]}, "structure_after_r2scan": {"lattice_angstrom": [[11.424, 0.0, 0.0], [-5.712, 9.894, 0.0], [0.0, 0.0, 24.687]], "sites_fractional": [["W", 0.1242, 0.6899, 0.0601], ["Se", 0.7911, 0.356, 0.9914], ["Se", 0.7908, 0.3563, 0.1273], ["W", 0.2918, 0.0217, 0.0596], ["Se", 0.9578, 0.6891, 0.992], ["Se", 0.9574, 0.6908, 0.1275], ["W", 0.1253, 0.1899, 0.0603], ["Se", 0.7902, 0.8544, 0.9914], ["Se", 0.7909, 0.8554, 0.1276], ["W", 0.2909, 0.5211, 0.0603], ["Se", 0.9563, 0.1876, 0.9931], ["Se", 0.9563, 0.1883, 0.1272], ["W", 0.4558, 0.8542, 0.059], ["Se", 0.1239, 0.5226, 0.993], ["Se", 0.1228, 0.5214, 0.1273], ["W", 0.459, 0.3551, 0.0612], ["Se", 0.1252, 0.0234, 0.992], ["Se", 0.1247, 0.0226, 0.1267], ["W", 0.6248, 0.6886, 0.0598], ["Se", 0.2951, 0.3558, 0.9937], ["Se", 0.2913, 0.3554, 0.1287], ["W", 0.7898, 0.0201, 0.0594], ["Se", 0.4569, 0.6871, 0.9919], ["Se", 0.4581, 0.6892, 0.1272], ["W", 0.6252, 0.1891, 0.0593], ["Se", 0.2898, 0.8548, 0.9914], ["Se", 0.2912, 0.8554, 0.1277], ["W", 0.7913, 0.5224, 0.0598], ["Se", 0.4583, 0.1895, 0.9922], ["Se", 0.4586, 0.1871, 0.128], ["W", 0.9571, 0.8561, 0.0594], ["Se", 0.6239, 0.5209, 0.9924], ["Se", 0.6258, 0.5232, 0.1282], ["W", 0.9561, 0.3553, 0.0598], ["Se", 0.6236, 0.0214, 0.9913], ["Se", 0.6224, 0.0194, 0.1259], ["Al", 0.0814, 0.1722, 0.6318], ["N", 0.9571, 0.9982, 0.3598], ["N", 0.5072, 0.2718, 0.6467], ["O", 0.9047, 0.5103, 0.4119], ["O", 0.139, 0.5849, 0.3377], ["Al", 0.8765, 0.1098, 0.8288], ["O", 0.0396, 0.9399, 0.7455], ["N", 0.4311, 0.733, 0.4102], ["Al", 0.0426, 0.2718, 0.7342], ["O", 0.2537, 0.8536, 0.6214], ["Al", 0.7044, 0.8759, 0.5468], ["Sc", 0.1913, 0.6644, 0.5988], ["O", 0.9212, 0.104, 0.7569], ["O", 0.1962, 0.7956, 0.7593], ["Al", 0.8799, 0.095, 0.3912], ["O", 0.2704, 0.6363, 0.249], ["N", 0.2154, 0.9811, 0.5093], ["Sc", 0.2968, 0.7068, 0.7934], ["O", 0.3089, 0.5853, 0.6247], ["O", 0.7697, 0.7155, 0.2743], ["O", 0.4199, 0.913, 0.8177], ["O", 0.8226, 0.8134, 0.5643], ["N", 0.6741, 0.5323, 0.4955], ["Sc", 0.5303, 0.359, 0.7967], ["Al", 0.843, 0.3468, 0.4345], ["O", 0.6903, 0.7133, 0.3846], ["Sc", 0.8371, 0.3351, 0.6488], ["Sc", 0.952, 0.7209, 0.269], ["O", 0.4851, 0.6011, 0.6905], ["O", 0.3615, 0.8819, 0.3385], ["O", 0.5092, 0.1578, 0.3201], ["O", 0.624, 0.5901, 0.788], ["O", 0.2326, 0.3741, 0.3839], ["N", 0.6857, 0.1439, 0.6371], ["Al", 0.3128, 0.962, 0.787], ["O", 0.0447, 0.6151, 0.6703], ["N", 0.1793, 0.3019, 0.683], ["O", 0.2172, 0.5865, 0.8609], ["Al", 0.2912, 0.9918, 0.5783], ["O", 0.1854, 0.9846, 0.3819], ["N", 0.7469, 0.1845, 0.2444], ["Sc", 0.6121, 0.5823, 0.3221], ["Al", 0.4218, 0.6705, 0.4817], ["N", 0.5885, 0.8531, 0.6059], ["O", 0.3061, 0.6852, 0.5237], ["Sc", 0.2325, 0.1858, 0.3932], ["Al", 0.0083, 0.8782, 0.3874], ["O", 0.152, 0.3519, 0.8953], ["Al", 0.491, 0.6666, 0.6198], ["O", 0.7079, 0.9757, 0.4096], ["O", 0.9791, 0.5744, 0.2466], ["Sc", 0.4084, 0.7279, 0.3185], ["Al", 0.9085, 0.9617, 0.721], ["N", 0.1103, 0.9275, 0.2663], ["O", 0.0256, 0.0908, 0.8507], ["Sc", 0.1596, 0.8775, 0.6918], ["Al", 0.0544, 0.6382, 0.3801], ["Sc", 0.2021, 0.1563, 0.5319], ["Al", 0.4921, 0.4548, 0.5195], ["Al", 0.9624, 0.9159, 0.612], ["O", 0.3334, 0.2595, 0.8411], ["O", 0.716, 0.9747, 0.8357], ["Sc", 0.2484, 0.3855, 0.3061], ["O", 0.7348, 0.8346, 0.724], ["N", 0.5519, 0.5572, 0.5889], ["O", 0.2299, 0.5694, 0.7301], ["Al", 0.2118, 0.3887, 0.4528], ["Sc", 0.3224, 0.2053, 0.6848], ["N", 0.0483, 0.6523, 0.5341], ["Al", 0.574, 0.9239, 0.7971], ["Al", 0.6153, 0.7987, 0.4159], ["Al", 0.5856, 0.6932, 0.749], ["O", 0.232, 0.002, 0.838], ["O", 0.0652, 0.363, 0.2677], ["Sc", 0.5699, 0.2748, 0.5705], ["Al", 0.8943, 0.6219, 0.659], ["Al", 0.1746, 0.2536, 0.8442], ["O", 0.6027, 0.7728, 0.4904], ["O", 0.4886, 0.744, 0.7853], ["O", 0.8899, 0.2168, 0.4407], ["N", 0.916, 0.0248, 0.6514], ["Sc", 0.8119, 0.3434, 0.7941], ["Al", 0.3939, 0.0987, 0.4814], ["O", 0.4528, 0.9958, 0.4442], ["O", 0.1439, 0.345, 0.7942], ["N", 0.3351, 0.0511, 0.7219], ["N", 0.7864, 0.5115, 0.6031], ["Sc", 0.3021, 0.0189, 0.3175], ["O", 0.9759, 0.7277, 0.3497], ["O", 0.8076, 0.346, 0.5051], ["Al", 0.2928, 0.4918, 0.6856], ["O", 0.4332, 0.5545, 0.3052], ["N", 0.8977, 0.2741, 0.8459], ["Al", 0.1517, 0.6143, 0.4864], ["Sc", 0.5407, 0.1298, 0.7011], ["O", 0.966, 0.7934, 0.6516], ["O", 0.7854, 0.5598, 0.7157], ["Sc", 0.7723, 0.5983, 0.4267], ["Al", 0.7266, 0.621, 0.5609], ["Al", 0.349, 0.841, 0.41], ["Sc", 0.9347, 0.2493, 0.5275], ["N", 0.6028, 0.8783, 0.3012], ["Al", 0.7791, 0.597, 0.7868], ["N", 0.1656, 0.0563, 0.6153], ["N", 0.1726, 0.7396, 0.4344], ["Al", 0.8955, 0.4907, 0.5499], ["O", 0.5957, 0.9933, 0.7313], ["O", 0.729, 0.4521, 0.8249], ["Sc", 0.5858, 0.4682, 0.667], ["Sc", 0.0456, 0.931, 0.8247], ["O", 0.4128, 0.2043, 0.4185], ["O", 0.0203, 0.529, 0.7982], ["O", 0.0705, 0.2167, 0.565], ["Al", 0.0694, 0.4213, 0.8404], ["O", 0.9504, 0.7912, 0.45], ["Sc", 0.6536, 0.078, 0.4624], ["N", 0.411, 0.2667, 0.5265], ["Al", 0.9128, 0.206, 0.2688], ["O", 0.1019, 0.4433, 0.476], ["Al", 0.6014, 0.0248, 0.5797], ["O", 0.4475, 0.3707, 0.7297], ["O", 0.3759, 0.4952, 0.4844], ["N", 0.4772, 0.0693, 0.5508], ["Al", 0.0585, 0.5293, 0.7283], ["O", 0.6344, 0.4477, 0.3658], ["O", 0.6114, 0.2475, 0.765], ["O", 0.6799, 0.235, 0.4072], ["O", 0.1504, 0.2137, 0.463], ["O", 0.9397, 0.068, 0.2547], ["O", 0.9632, 0.3973, 0.5862], ["Sc", 0.7843, 0.8941, 0.2971], ["O", 0.9295, 0.72, 0.82], ["N", 0.9359, 0.3479, 0.7178], ["Sc", 0.7081, 0.9827, 0.6714], ["N", 0.743, 0.0522, 0.5305], ["N", 0.2403, 0.2035, 0.3082], ["Al", 0.0945, 0.806, 0.4861], ["O", 0.8404, 0.1599, 0.3341], ["Sc", 0.6286, 0.0644, 0.3208], ["Al", 0.5584, 0.2702, 0.3767], ["Al", 0.0718, 0.0616, 0.2929], ["Al", 0.0963, 0.5344, 0.2709], ["H", 0.1365, 0.9539, 0.2266], ["H", 0.7442, 0.2723, 0.2433], ["H", 0.7063, 0.1376, 0.2088], ["H", 0.3045, 0.6352, 0.2136], ["H", 0.3067, 0.1605, 0.8446], ["H", 0.0791, 0.294, 0.9195], ["H", 0.2732, 0.5769, 0.8876], ["H", 0.9831, 0.6741, 0.8218]]}, "definitions": "The barrier for holes is the channel's valence edge less the insulator's, and that for electrons is the insulator's conduction edge less the channel's. By our own rule, the glass's valence edge passes over one filled level for every 20 anions, which in oxides usually puts it 0.2 to 0.7 eV under the highest, and with nitrogen can put it further. Its conduction edge passes over up to as many empty levels that are spread over fewer than ten atoms.", "run_times": ["r²SCAN and HSE06 on the channel in our DFT code, 2 runs (3 to 12 atoms): 24 to 45 s each on 16 vCPUs (AMD EPYC, Intel Xeon).", "melt, quench and vibrations of the glass with PET-MAD, 6 runs (120 atoms): 2,406 to 2,623 s each on 4 vCPUs (AMD EPYC).", "r²SCAN relaxation of the glass in our DFT code, 6 runs (120 atoms): 150 to 354 s each on 16 vCPUs (AMD EPYC).", "levels of the glass in our DFT code, once with HSE06 and twice with dielectric-dependent PBE0, 6 runs (120 atoms): 215 to 368 s each on 16 vCPUs (AMD EPYC, Intel Xeon).", "melt and quench of the film with PET-MAD, 16 runs (150 atoms): 1,250 to 2,654 s each on 4 vCPUs (AMD EPYC, Intel Xeon).", "relaxation of the sheet on the film with PET-MAD and D3, 16 runs (186 atoms): 527 to 788 s each on 4 vCPUs (AMD EPYC).", "r²SCAN+rVV10 relaxation of the stack in our DFT code, 16 runs (186 atoms): 102 to 157 s each on 16 vCPUs (AMD EPYC)."]}